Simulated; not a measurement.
{"formula": "C10H5BrO3", "space_group": "P-1", "property": "refractive index and optical absorption", "method": {"name": "r²SCAN+rVV10 by independent particles, moved to HSE06's gap, without excitons, local fields, phonons or spin–orbit coupling", "program": "dft", "known_error": "In our tests on three crystals of molecules or rare-gas atoms the refractive index was 6 to 9% too high, partly because their relaxed cells are denser than the measured ones."}, "notes": ["Local fields, which are strong in a molecule or a molecular ion, would lower the index most along its bonds, and can halve the birefringence, though they hardly changed a carbonate's.", "The onsets rest on HSE06's gap, which is too narrow in such crystals, and leave out excitons, which lower a real edge and so take back much of that error, or reverse it. In our two tests, that gap lay 0.3 and 0.4 eV above the measured edge of absorption.", "Coordinates of k are in the reciprocal axes of the conventional cell.", "The remaining notes are on the crystal's structure and ground state.", "In a crystal of molecules, the gap in r²SCAN+rVV10 was typically 35 to 45% narrower than by G₀W₀ in our tests."], "structure": {"cell": {"a": 6.511, "b": 6.762, "c": 10.261, "alpha": 71.81, "beta": 85.69, "gamma": 71.64}, "sites": [["C", "2i", 0.0297, 0.1875, 0.3378], ["C", "2i", 0.0412, 0.3054, 0.6866], ["C", "2i", 0.0651, 0.2691, 0.8342], ["C", "2i", 0.0747, 0.7416, 0.9358], ["C", "2i", 0.1234, 0.7118, 0.0796], ["C", "2i", 0.1395, 0.2013, 0.1088], ["C", "2i", 0.1857, 0.7534, 0.7059], ["C", "2i", 0.1936, 0.1625, 0.2448], ["C", "2i", 0.2393, 0.7191, 0.8405], ["C", "2i", 0.266, 0.2203, 0.8885], ["H", "2i", 0.0699, 0.1659, 0.4429], ["H", "2i", 0.1277, 0.6384, 0.3523], ["H", "2i", 0.3613, 0.1163, 0.277], ["H", "2i", 0.4056, 0.6707, 0.8759], ["H", "2i", 0.4107, 0.21, 0.8282], ["O", "2i", 0.1936, 0.2768, 0.6106], ["O", "2i", 0.3079, 0.6766, 0.1212], ["O", "2i", 0.3078, 0.1833, 0.0199], ["Br", "2i", 0.4062, 0.7187, 0.5767]], "relaxed_in": "r²SCAN+rVV10", "starting_structure": "a measured one from the Crystallography Open Database"}, "values": {"refractive_index_at_long_wavelengths": 1.91, "electronic_permittivity": 3.64, "refractive_index_at_589_nm": 1.99, "refractive_index_at_589_nm_by_polarisation": {"at 14° from b": 1.57, "at 20° from a": 2.09, "at 19° from c": 2.24}, "birefringence_at_long_wavelengths": 0.566, "birefringence_at_589_nm": 0.668, "abbe_number": 13, "onset_of_direct_absorption_at_1_per_μm_eV": 3.57, "onset_above_band_gap_eV": 0.06, "onset_of_direct_absorption_at_10_per_μm_eV": 3.62, "direct_absorption_at_589_nm_per_μm": 0, "efficiency_of_an_ideal_solar_cell_0.5_μm_thick_by_direct_absorption_percent": 1.0}, "ground_state": {"method": "r²SCAN+rVV10", "program": "dft", "energy_above_hull_meV_per_atom": 308, "magnetic_order": "none"}, "notes_on_the_results": {"notes": ["Every transition is moved up by 0.79 eV, which makes the least direct gap 3.57 eV, as in HSE06. The band gap in HSE06 is 3.51 eV, and without phonons nothing is absorbed between the two.", "The transition across r²SCAN+rVV10's least direct gap, at a point near k = (0.28, 0.33, 0), is weak: its Kane energy 2|p|²/m is 0.03 eV, as a mean over polarisations. The first transition at that point whose mean Kane energy is 1 eV or more lies 2.01 eV higher. But absorption is strong just above that gap, so the transition across the least direct gap doesn't describe the edge.", "Some polarisation reaches 1 per μm at 3.57 eV, and at 3.69 eV all of them do, a spread of 0.12 eV. The first polarisation lies at 12° from c and the last at 14° from b, 90° apart.", "Up to 11 eV, the mean ε₂, smoothed by 0.1 eV, has 5 peaks, of which the lowest in energy and the most prominent are 3.6 at 4.0 eV, 4.3 at 5.2 eV, 2.4 at 6.4 eV and 3.2 at 9.9 eV."]}, "run_times": {"this_property": ["HSE06 single point with band energies (38 atoms, 24 k-points, bands at 6 k-points): 42 s on 16 vCPUs (Intel Xeon).", "r²SCAN+rVV10 single point with independent-particle optics (38 atoms, 48 k-points, 24-point k-mesh for the optics, 166 bands, k·p interpolation between the k-points): 42 s on 16 vCPUs (Intel Xeon).", "r²SCAN+rVV10 single point with independent-particle optics (38 atoms, 48 k-points, 1 k-point for the optics, 55 empty bands): 30 s on 16 vCPUs (Intel Xeon).", "Together these used 30 vCPU-minutes."]}}